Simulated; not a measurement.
{"step": "SiH3Cl* → SiH2Cl* + H*", "covered_by": "N(CH3)2*, 5 in the cell, or 4.0 a nm²", "face": "tetragonal MoSi₂(112)", "about": "Part of a network of reactions for the thermal atomic layer deposition of MoSi2 on itself. The slab was cut from the crystal at rev-vdW-DF2's lattice (a = 3.215, c = 7.867 Å), and is 8.3 Å thick, with its lowest 57% of atoms held and Si outermost. In rev-vdW-DF2 it had the lowest surface energy of 19 endings of 9 low-index faces that aren't polar, each in its smallest cell, at chemical potentials midway between those of the film's equilibria with its two neighbouring solids. In rev-vdW-DF2's tests of this slab with Cl, CO and an adatom, a finer k-mesh than the energies' moved an energy of adsorption by up to 0.02 eV (1.8%), a wider cell (where the site was the same) by 0.03 eV (2.3%), and more held layers by 0.09 eV (7.4%), where the percentages are of those energies' mean size. Its outer atoms shift off their symmetric places, in patterns that lie within 0.02 eV a cell of one another. The film is taken to be this form of the crystal, though it may grow in another, or be amorphous.", "method": "Plane-wave PAW DFT in our DFT code. rev-vdW-DF2 made the structures and vibrations, from starts that learned potentials proposed, and r²SCAN+rVV10, optB88-vdW and RPBE are single points on those structures. optB88-vdW is close kin to rev-vdW-DF2, so their agreement shows little. RPBE has no dispersion, so it binds large fragments too weakly, to the slab and to each other. A star marks what is adsorbed. Energies are electronic, with no zero-point energy unless they say so. PET-MAD ran with D3 dispersion. The slab is Mo24Si60, with its lowest 48 atoms held, in a cell of 1.24 nm² by 27.5 Å, with a dipole correction. Its k-mesh is 2×2 shifted for structures and 3×3 for energies, which are extrapolated from a Gaussian smearing of 0.2 eV. Each energy had a search for lower electronic states. rev-vdW-DF2's also tested for a magnet, and the other methods have spin only where it found one. In a bond or a structure the slab's atoms are marked (s) and the layer's (l), and z is from the slab's highest atom under the layer alone. Atoms count as bonded within 1.22 times the sum of their covalent radii plus 0.1 Å, and hollows of different stacking aren't told apart. Wavenumbers are with the slab held still, so by the reduced mass the stretch of a bond to one of its atoms is too low, by up to about half where that atom is much the lighter. The layer is held still too, so the stretch of a heavy atom's bond to one of its light atoms can be several times too low. The layer's copies are spectators, and whatever the equation names is added to them. Every structure has that same count, which stay whole on the slab but are arranged anew, and its energy is taken against the layer alone, as its own search arranged it, which needn't be the lowest way. What is added can squeeze the spectators into the rest of a small cell, which can cost more than on a wide face at this coverage. Only a metal atom that is added, bare or in a complex, may bond to spectators, and not if one of its ligands is their like. Any other bond to one counts as another species, and so as another step. Whether such a layer would form, or last at a process's temperature, isn't tested here. Each reactant and product is at its lowest found, in a cell of its own with the whole layer. But SiH3Cl* was sought by landing the free molecule, so a lower form may lie behind a barrier. A path may pass through such a form, and the values still count from the given one.", "the_layer_alone_in_rev-vdW-DF2": {"copies_by_their_bonds": {"N to 1 Si": 5}}, "search": "The learned potential PET-MAD began 18 scans and 40 guesses with the bonds half made, tried tops in 96 further arrangements of the spectators, and refined the lowest. DFT tried 2 of its lowest paths, and a lower one may exist. Moves between sites, of the spectators too, are taken to be faster than the step.", "known_errors": ["Against 15 barriers of small molecules on Ru, Rh, Ir and NiAl, derived from measurements (three are those of functionals that match molecular beams, one of them RPBE), the mean absolute error was 0.41 eV (46% of the mean size) in rev-vdW-DF2, 0.50 (55%) in r²SCAN+rVV10, 0.35 (39%) in optB88-vdW and 0.16 (18%) in RPBE. On average rev-vdW-DF2 put the 7 from the gas 0.56 eV (77%) too low, the 5 splittings on the surface 0.29 eV (31%) too low and the 3 recombinations 0.28 eV (22%) too high. In rev-vdW-DF2, 29 differences between them of over 0.2 eV (0.87 on average) were 58% off, and 86% had the right sign. So rev-vdW-DF2 missed our pass mark (0.2 eV and 25%, with differences under 50% off and 85% right in sign). RPBE met it. Trends between faces are barely tested. No measured case had a halogen, a precursor or a large ligand, or was on Mo or a silicide.", "That check is of clean faces. Among spectators only two values were checked, water's binding among O on Ru and CO's barrier to burning among O on Rh (with 0.44 of a layer, against the measured 0.5), and the mean absolute error was 0.18 eV (20% of the mean size) in rev-vdW-DF2, 0.33 (37%) in r²SCAN+rVV10, 0.18 (21%) in optB88-vdW and 0.27 (30%) in RPBE. These are too few for a pass.", "A lower arrangement may exist. A fragment that is no step's reactant has seldom had such a start.", "Of 161 random states and tops on covered faces, a search twice as long from another seed found one lower by over 0.1 eV for 29 (18%), by 1.12 eV at most, and only a higher one for 25. It found one for 1 of the 2 that had none.", "In 14 random cases with no spin in the narrower cells, VASP's r²SCAN+rVV10 gave the saddles' heights over their two ends within 0.008 eV of this program's on average (1.0% of their mean size), and 0.04 eV at worst."], "outcome": "The top is a saddle that was converged on DFT's forces, with a negative curvature along its mode. DFT relaxations from its two sides gave the structures before and after it. Those could stop at 0.05 eV/Å, so either may be a shelf and no true minimum.", "top_above_the_reactants_eV": {"covered": {"rev-vdW-DF2": 0.73, "r²SCAN+rVV10": 0.73, "optB88-vdW": 0.78, "RPBE": 1.36, "range": "0.63 eV, 70% of their mean size (0.05 eV without RPBE)"}, "clean": {"rev-vdW-DF2": 0.33, "r²SCAN+rVV10": 0.36, "optB88-vdW": 0.41, "RPBE": 0.34}}, "top_above_the_free_molecule_eV": {"covered": {"rev-vdW-DF2": 0.42, "r²SCAN+rVV10": 0.39, "optB88-vdW": 0.36, "RPBE": 1.57, "range": "1.21 eV, 177% of their mean size (0.06 eV without RPBE)", "signs": "agree"}, "clean": {"rev-vdW-DF2": -0.01, "r²SCAN+rVV10": 0.01, "optB88-vdW": 0.01, "RPBE": 0.48}}, "top_above_the_products_eV": {"covered": {"rev-vdW-DF2": 1.23, "r²SCAN+rVV10": 1.28, "optB88-vdW": 1.27, "RPBE": 1.29, "range": "0.06 eV, 5% of their mean size (0.05 eV without RPBE)"}, "clean": {"rev-vdW-DF2": 1.41, "r²SCAN+rVV10": 1.6, "optB88-vdW": 1.49, "RPBE": 1.44}}, "reaction_energy_eV": {"covered": {"rev-vdW-DF2": -0.49, "r²SCAN+rVV10": -0.55, "optB88-vdW": -0.49, "RPBE": 0.07, "range": "0.62 eV, 155% of their mean size (0.06 eV without RPBE)", "signs": "differ, but only by RPBE's"}, "clean": {"rev-vdW-DF2": -1.08, "r²SCAN+rVV10": -1.24, "optB88-vdW": -1.08, "RPBE": -1.09}}, "rise_of_the_top_from_the_clean_face_eV": {"rev-vdW-DF2": 0.43, "r²SCAN+rVV10": 0.38, "optB88-vdW": 0.35, "RPBE": 1.09, "range": "0.74 eV, 132% of their mean size (0.08 eV without RPBE)", "signs": "agree"}, "rates": {"about": "By transition-state theory, at kT/h over the highest in free energy of the top and the two sides, with no tunnelling, diffusion or count of equivalent paths. Where two fragments meet, a constant is per site, and is to be multiplied by both coverages. The adsorbate's atoms vibrate harmonically on a rigid slab, with imaginary modes and those under 50 cm⁻¹ raised to that, which understates the entropy of what is loosely bound. They leave out the layer's own vibrations and the entropy of its arrangements.", "°C": [200, 300, 400], "forward": {"rev-vdW-DF2_zero_point_change_to_the_top_eV": -0.09, "rev-vdW-DF2_prefactor_over_the_top_at_300_°C_per_s": "1.5e+11", "log10_rate_constant_per_s": {"rev-vdW-DF2": [4.3, 5.5, 6.4], "r²SCAN+rVV10": [4.4, 5.6, 6.4], "optB88-vdW": [3.8, 5.1, 6.0], "RPBE": [-2.4, 0.0, 1.6], "range": [6.8, 5.6, 4.8], "range_without_RPBE": [0.6, 0.5, 0.4]}}, "backward": {"rev-vdW-DF2_zero_point_change_to_the_top_eV": -0.08, "rev-vdW-DF2_prefactor_over_the_top_at_300_°C_per_s": "4.1e+12", "log10_rate_constant_per_s": {"rev-vdW-DF2": [0.3, 2.5, 4.0], "r²SCAN+rVV10": [-0.3, 2.0, 3.6], "optB88-vdW": [-0.2, 2.1, 3.7], "RPBE": [-0.4, 1.9, 3.5], "range": [0.7, 0.6, 0.5], "range_without_RPBE": [0.6, 0.5, 0.4]}}, "from_the_gas": {"about": "Of an ideal gas that is trapped at every collision, and then either leaves or takes this step, on 15 sites a nm². It assumes a free way to where the path begins, which may be a ready hole in the layer, so the real chance may be orders of magnitude lower.", "collisions_per_site_and_s_at_10_Pa": [9900.0, 9000.0, 8300.0], "log10_chance_per_collision_if_the_way_in_is_free": {"rev-vdW-DF2": [-8.2, -7.4, -6.7], "r²SCAN+rVV10": [-7.9, -7.1, -6.5], "optB88-vdW": [-7.5, -6.8, -6.3], "RPBE": [-20.4, -17.5, -15.3], "range": [12.9, 10.7, 9.0], "range_without_RPBE": [0.7, 0.6, 0.4]}}}, "in_rev-vdW-DF2": {"apart": {"SiH3Cl*": "it lies clear of the slab", "H*": "H to 1 Si", "SiH2Cl*": "Si to 1 Si"}, "along_the_path": {"before": {"eV_against_the_top_on_the_structures_mesh": -0.63, "parting_Si1–H4_Å": 1.48, "bonded": "it lies clear of the slab"}, "top": {"eV_against_the_top_on_the_structures_mesh": 0.0, "parting_Si1–H4_Å": 1.66, "bonded": "Si to 1 Si; H to 1 Si"}, "after": {"eV_against_the_top_on_the_structures_mesh": -0.54, "parting_Si1–H4_Å": 2.83, "bonded": "Si to 1 Si; H to 1 Si"}}, "at_the_top": {"bonds_to_the_slab_Å": {"Si1–Si(s)": [2.64], "H4–Si(s)": [1.85]}, "own_bonds_Å": {"Si1–H2": 1.51, "Si1–H3": 1.49, "Si1–H4": 1.66, "Si1–Cl5": 2.15}, "bader_charge_e": -0.31, "bader_charges_e": {"Si1": 2.19, "H2": -0.63, "H3": -0.64, "H4": -0.49, "Cl5": -0.75}, "work_function_eV": {"the_layer_alone": 3.76, "with_it": 4.21}, "wavenumbers_cm-1": "201i 83 85 138 187 323 411 473 721 761 806 893 1028 2044 2150", "to_the_nearest_spectators_Å": ["Si1–H(l) 2.64", "Cl5–H(l) 2.69", "H2–H(l) 2.76"], "structure_Å": "Si1 0.00 0.00 2.20; H2 0.99 -0.85 2.95; H3 0.51 1.40 2.13; H4 -1.14 0.05 0.99; Cl5 -1.49 0.05 3.74; Si(s) 0.64 -1.10 -0.11; Si(s) -2.00 -0.25 -0.63; H(l) 2.57 0.41 1.73; H(l) -1.80 -2.53 3.07; H(l) 2.97 -2.35 1.73"}}, "notes": ["The two faces' tops are bound in unlike ways, so their difference includes a change of path.", "In RPBE the reactant lies above the free molecule at this structure, so barriers and rates from that state mean little there."], "doubts": ["Some of these results are doubtful; see the notes after them."], "notes_on_the_results": {"doubts": ["In rev-vdW-DF2 1 of 5 starts of SiH2Cl* on the clean face didn't stay as they were. The lowest of those became SiHCl* + H*, 0.42 eV below the given state, which may be short-lived."]}, "run_times": ["a search for a fragment's layers with the learned potential PET-MAD (165 atoms): 3,953 s on 16 vCPUs (AMD EPYC).", "anneals by molecular dynamics, and relaxations with a learned potential, and not DFT (129 atoms): 100 s on one shared H100.", "relaxations with a learned potential, and not DFT (129 atoms): 2 s on one shared H100.", "rev-vdW-DF2 relaxation of a slab in our DFT code, 5 runs (129 atoms): 160 to 346 s each on 16 vCPUs (AMD EPYC, Intel Xeon).", "rev-vdW-DF2 single point on a slab in our DFT code, with a search for lower electronic states, 4 runs (129 to 134 atoms): 46 to 996 s each on 16 vCPUs (AMD EPYC, Intel Xeon).", "a search for a fragment's poses with the learned potential PET-MAD (89 atoms): 198 s on 16 vCPUs (AMD EPYC).", "a search for a step's saddles with the learned potential PET-MAD, 2 runs (89 to 134 atoms): 973 to 2,991 s each on 16 vCPUs (AMD EPYC).", "a search for a fragment's poses among spectators with the learned potential PET-MAD (134 atoms): 1,091 s on 16 vCPUs (AMD EPYC).", "rev-vdW-DF2 search for a saddle and its ends in our DFT code, with the learned potential PET-MAD choosing the steps (134 atoms): 1,782 s on 16 vCPUs (Intel Xeon).", "r²SCAN+rVV10 single point on a slab in our DFT code, with a search for lower electronic states, 2 runs (129 to 134 atoms): 133 to 141 s each on 16 vCPUs (AMD EPYC).", "optB88-vdW single point on a slab in our DFT code, with a search for lower electronic states, 2 runs (129 to 134 atoms): 52 to 152 s each on 16 vCPUs (AMD EPYC, Intel Xeon).", "RPBE single point on a slab in our DFT code, with a search for lower electronic states, 2 runs (129 to 134 atoms): 55 to 56 s each on 16 vCPUs (AMD EPYC).", "rev-vdW-DF2 force constants of an adsorbate by finite differences in our DFT code (134 atoms): 356 s on 16 vCPUs (AMD EPYC)."]}